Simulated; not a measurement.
{"formula": "CaSn2O3", "space_group": "Pnma", "property": "one free layer's structure and bands, and the energy to peel it off the crystal", "method": {"name": "r²SCAN+rVV10, with HSE06 for the gap that is marked so", "program": "dft", "known_error": "In our tests its exfoliation energies lay within the wide scatter of measurements for three crystals and 35% under the one measurement for a fourth, the gaps of 11 monolayers were on average a fifth narrower than tunnelling spectra give on a substrate (which itself narrows them), and the ionisation energies of three dichalcogenides were within 0.15 eV of the usual values on a substrate, so that with the narrow gaps their affinities came out 0.4 to 0.6 eV too large, while wide-gap BN's ionisation energy was 1.5 eV too small. Those tests were all without HSE06."}, "notes": ["X lies along the layer's a, and Y along its b.", "The layer's other figures leave out spin–orbit coupling.", "The layer was relaxed with about 14 Å of vacuum between its images, keeping its symmetry, and wasn't tested for distortions or unstable vibrations. Its cell is converged to about 0.3% by its stress, with any steps made between relaxations in fixed cells.", "The space group and the ground state are the bulk crystal's, as are the sizes of the errors in the later notes, though their warnings about the method hold for the layer too.", "The remaining notes are on the crystal's structure and ground state.", "The gap in r²SCAN+rVV10 is typically 20 to 30% too narrow, by our tests."], "caution": "Some of these results are doubtful; see the notes after them.", "structure": {"free_layer": {"layer_group_in_its_standard_setting": "pb2_1m", "cell": {"a": 5.404, "b": 5.726, "gamma": 90.0}, "columns": ["element", "x", "y", "height_Å"], "atoms": [["Ca", 0.211, 0.6179, 0.0], ["Ca", 0.789, 0.1179, 0.0], ["Sn", 0.2561, 0.1556, -2.041], ["Sn", 0.7439, 0.6556, -2.041], ["Sn", 0.2561, 0.1556, 2.041], ["Sn", 0.7439, 0.6556, 2.041], ["O", 0.0287, 0.8833, -1.506], ["O", 0.9713, 0.3834, -1.506], ["O", 0.3709, 0.2074, 0.0], ["O", 0.6291, 0.7074, 0.0], ["O", 0.0287, 0.8833, 1.506], ["O", 0.9713, 0.3834, 1.506]], "relaxed_in": "r²SCAN+rVV10"}, "bulk_crystal": {"cell": {"a": 5.722, "b": 13.943, "c": 5.387}, "sites": [["Ca", "4c", 0.2269, 0.25, 0.0368], ["Sn", "8d", 0.2339, 0.6029, 0.0032], ["O", "4c", 0.3175, 0.25, 0.6193], ["O", "8d", 0.0074, 0.6429, 0.7196]], "relaxed_in": "r²SCAN+rVV10", "starting_structure": "a calculated one from the Open Quantum Materials Database"}}, "values": {"exfoliation_energy_meV_per_Å2": 24.9, "exfoliation_energy_meV_per_atom": 64, "layer_band_gap_eV": 2.45, "layer_gap_is_direct": null, "layer_least_direct_gap_eV": 2.47, "layer_least_direct_gap_at": "Γ", "layer_band_gap_hse06_eV": 2.9, "layer_band_gap_with_spin_orbit_eV": 2.43, "layer_ionisation_energy_eV": 5.12, "layer_electron_affinity_eV": 2.68, "layer_magnetic_order": "none", "layer_thickness_between_outermost_nuclei_Å": 4.08, "layer_strain_when_freed_percent": {"least": 0.1, "greatest": 0.3}, "layer_spacing_in_the_crystal_Å": 6.97, "shortest_contact_between_layers_Å": 3.91}, "ground_state": {"method": "r²SCAN+rVV10", "program": "dft", "energy_above_hull_meV_per_atom": 114, "magnetic_order": "none"}, "notes_on_the_results": {"notes": ["The layer's gap comes out indirect, with its valence top at X and its conduction bottom at Γ, but by under 0.1 eV, too little for the method to settle.", "In HSE06, by the DFT code, at the same positions and without spin–orbit coupling, the layer's gap is 2.90 eV, direct or nearly so. The crystal's gap in HSE06 is 2.11 eV.", "In the DFT code's r²SCAN+rVV10, the layer's gap is 2.43 eV with spin–orbit coupling and 2.45 eV without.", "The shortest contact between the crystal's layers is Sn–O, which may be partly a chemical bond, unlike those in the van der Waals crystals of our tests."]}, "run_times": {"this_property": ["r²SCAN+rVV10 single point, 4 runs: from 14 s (12 atoms, 12 k-points, cell with vacuum) to 23 s (24 atoms, 40 k-points) on 4 vCPUs (AMD EPYC), summing to 71 s.", "r²SCAN+rVV10 single point, 6 runs (24 atoms, 40 k-points): 11 to 13 s each on 16 vCPUs (AMD EPYC), summing to 72 s.", "r²SCAN+rVV10 relaxation in a fixed cell, 4 runs (12 atoms, 20 k-points, cell with vacuum): from 11 s (4 steps) to 14 s (5 steps) on 16 vCPUs (AMD EPYC), summing to 51 s.", "r²SCAN+rVV10 single point with band energies, 4 runs (12 atoms): from 11 s (20 k-points, bands at 19 k-points, cell with vacuum) to 15 s (18 k-points, bands at 31 k-points) on 16 vCPUs (AMD EPYC), summing to 54 s.", "HSE06 single point with band energies (12 atoms, 18 k-points, bands at 2 k-points): 25 s on 32 vCPUs (AMD EPYC).", "HSE06 single point with band energies (24 atoms, 30 k-points, bands at 3 k-points): 46 s on 16 vCPUs (AMD EPYC).", "r²SCAN+rVV10+SOC single point with band energies (12 atoms, 12 k-points, bands at 13 k-points, cell with vacuum): 28 s on 16 vCPUs (AMD EPYC).", "Together these used 85 vCPU-minutes."]}}